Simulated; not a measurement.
{"film": "amorphous La₂Hf₂O₇", "guest": "Rb", "method": "Plane-wave PAW DFT in our DFT code, at Γ, in fixed periodic cells with one added atom of the guest. Many starts were proposed by a learned potential, and r²SCAN found every structure here, with a cutoff of 330 eV, coarse grids and a held total spin. Energies are single points at those structures, with a free spin and the program's search for lower electronic states, in r²SCAN, r²SCAN+rVV10 and PBEsol at 570 eV, and in HSE06 and DD-PBE0 at 510 eV. (The cutoffs are smooth, and the program's warnings quote their upper ends, 10% higher.) Another method may prefer another site, spin or path than r²SCAN's. DD-PBE0 is PBE0 with 1/ε∞ of exact exchange, here 0.24. A full shell with a wide gap was tested for a magnetic state only in r²SCAN. There is no spin–orbit coupling, and no thermal or zero-point term. A cell's highest filled and lowest empty Kohn–Sham levels are given where they lie at the guest, shifted for its images, which can put them outside the gap.", "cells": "The film is modelled by 6 periodic cells, with no surface, which were chosen from 8 for a low energy and a wide gap. First the learned potential PET-MAD-S 1.6 quenched them from the melt at a median rate of about 80 K/ps, with springs to keep hot anions from pairing. r²SCAN, in an earlier build of our DFT code, then aged each by keeping whichever of over 100 local disturbances lowered it, and r²SCAN+rVV10 relaxed it to zero stress. This record uses 2 of them.", "check_against_measurements": "We found no measured energy of solution or charge level to check these against. Ten ions' bonds in silica, two silicate glasses and As₂Se₃ were a mean of 3.7% from those in X-ray absorption, and mostly too long, which missed our mark of 3%. The measured ions have compensating charges nearby, which these lack, and six are in a glass of another composition.", "known_errors": "Cells scatter by a median 0.14 eV, and in 10 trials another seed's first search moved the stablest energy by a mean of 0.15 eV (each about 6% of a typical one), and at worst by 0.65 eV. In cells four times as large, 9 energies at charge +1 moved by a mean of 0.02 eV (about 1%), 16 at +2 by 0.10 eV (2%), and 10 at higher charges by 0.25 eV (5%), and at worst by 0.53 eV. About a tenth of charged sites have a potential that is centred away from the guest, and can be further off. VASP's r²SCAN, at the same structures, differed from 21 energies of solution by a mean of 0.04 eV (1.5%). A search twice as hard found a site over 0.1 eV lower for 16 of 81 charges, and ended that much higher for 3. Real films have rarer and deeper sites, and other defects, than a few small cells do, and their density may differ.", "film_alone": {"atoms_in_a_cell": {"Hf": 20, "La": 20, "O": 70}, "density_g_per_cm3": 7.73, "r²SCAN_permittivity_at_Γ_as_a_median_of_three_cells": {"static": 21.91, "optical": 4.13}, "gap_at_Γ_eV": {"r²SCAN": 4.1, "r²SCAN+rVV10": 4.03, "PBEsol": 3.6, "HSE06": 5.19, "DD-PBE0": 5.84}}, "definitions": "An energy of solution is that of moving one atom from its own crystal (bcc Rb, relaxed in each semilocal method on a dense mesh), or from the vacuum, to the lowest site found in a cell. Any electrons go to or from the middle of that method's gap. A real contact sets another Fermi level, and each eV higher adds the charge × 1 eV, so a negative energy needn't mean that the metal dissolves. A charge is the whole cell's, and needn't be the guest's oxidation state. Its images are corrected by Kumagai and Oba's scheme. Charges from 0 to +1 were tried. A learned potential relaxed over 100 starts in a cell, in its voids and its bonds, and at each charge r²SCAN relaxed the lowest few and some others. The guest replaces no atom, so a slow reaction with the film could end lower. A charge has values only if r²SCAN leaves no loose electron, hole or spin in the film in at least half of the cells, though the film's own bonds may take up or give a pair of electrons. A level under 0 or over the gap lies in a band. Two of the film's atoms count as bonded up to 0.33 Å over their covalent radii's sum, unless both are Si, Ge, B or P and they share two or more N, O or C neighbours. A bond is listed as broken or made only if their distance also changes by over 0.5 Å, and a metal's contacts with metals, Si or Ge aren't listed.", "stablest_charge_at_mid-gap": {"r²SCAN": "+1", "r²SCAN+rVV10": "+1", "PBEsol": "+1", "HSE06": "+1", "DD-PBE0": "+1"}, "its_mean_energy_of_solution_eV": {"from_its_crystal": {"r²SCAN": -0.52, "r²SCAN+rVV10": -0.91, "PBEsol": -0.52}, "from_the_free_atom": {"r²SCAN": -1.26, "r²SCAN+rVV10": -1.73, "PBEsol": -1.36, "HSE06": -1.05, "DD-PBE0": -1.07}}, "references'_moments_μB": {"the_free_atom": 1.0}, "methods_agree_on": {"the_sign_from_its_crystal": true, "the_sign_from_the_free_atom": true}, "by_charge": {"+1": {"mean_from_its_crystal_eV": {"r²SCAN": -0.52, "r²SCAN+rVV10": -0.91, "PBEsol": -0.52}, "mean_from_the_free_atom_eV": {"r²SCAN": -1.26, "r²SCAN+rVV10": -1.73, "PBEsol": -1.36, "HSE06": -1.05, "DD-PBE0": -1.07}, "r²SCAN_lowest_sites": {"cell 1": {"from_its_crystal_eV": -0.49, "charge_correction_in_that_eV": 0.11, "film's_bonds_changed": {"broken": {"Hf–O": 1, "La–O": 9}, "made": {"Hf–O": 1, "La–O": 5}}, "neighbours_Å": "O 2.71, O 2.71, O 2.71, O 2.75, O 2.81, O 2.89, La 3.15", "guest's_Bader_charge_e": 0.8, "cell's_moment_μB": 0, "atoms_within_3.6_Å_of_the_guest_xyz": "O 2.62 0.64 -0.24; O -2.21 -1.31 0.85; O 0.35 2.48 -1.05; O -2.14 0.57 -1.63; O 1.11 1.11 2.33; O -1.97 1.87 1.00; La 0.46 -2.88 -1.18; Hf -3.15 0.29 -0.01; Hf 2.75 0.15 1.76; La 0.45 3.21 1.34; O 2.42 -1.77 1.83; Hf 2.30 2.28 -1.47"}, "cell 2": {"from_its_crystal_eV": -0.55, "charge_correction_in_that_eV": 0.07, "film's_bonds_changed": {"broken": {"Hf–O": 1, "La–O": 13}, "made": {"Hf–O": 2, "La–O": 12}}, "neighbours_Å": "O 2.81, O 2.82, O 2.88, O 2.91, O 2.91, O 2.91, O 2.92, O 3.12, La 3.31, O 3.37, La 3.47", "guest's_Bader_charge_e": 0.81, "cell's_moment_μB": 0, "atoms_within_3.6_Å_of_the_guest_xyz": "O -0.01 2.81 -0.06; O -1.82 1.33 1.69; O 2.46 -1.15 0.96; O -1.99 1.44 -1.55; O 2.51 1.46 -0.24; O 0.24 -2.86 -0.48; O 1.06 1.21 2.44; O 0.56 -1.95 2.37; La -1.73 -2.63 1.03; Hf -2.03 2.61 0.23; O -3.18 -1.05 0.31; Hf 1.63 2.72 1.15; La 1.18 -1.86 -2.67; O 0.80 0.63 -3.33; Hf 1.71 -3.02 0.91"}}}}, "charges_with_no_value": {"0": "In r²SCAN an electron lies in the film, away from the guest, in most or all of the cells."}, "run_times": ["the guest's starting places, by geometry alone, 2 runs: 8 to 9 s each on 4 vCPUs (AMD EPYC 9755).", "relaxations with a learned potential, and not DFT, 8 runs (111 atoms): 4 to 10 s each on one shared H100.", "relaxations at each charge, in r²SCAN at the searches' cutoff, in our DFT code, 2 runs (111 atoms): 44 to 55 s each on one H100.", "single points in r²SCAN, then r²SCAN+rVV10, then PBEsol, with the search for lower states, in our DFT code, 4 runs (110 to 111 atoms): 249 to 515 s each on 8 vCPUs (AMD EPYC 9755, Intel Xeon).", "single points in HSE06, then DD-PBE0, with the search for lower states, in our DFT code, 4 runs (110 to 111 atoms): 18 to 28 s each on one H100.", "relaxations of the film with the guest taken out, in r²SCAN at the searches' cutoff, in our DFT code, 2 runs (110 atoms): 257 to 376 s each on 4 vCPUs (AMD EPYC 9755).", "single points in r²SCAN, with the search for lower states, in our DFT code, 2 runs (110 atoms): 145 to 167 s each on 8 vCPUs (AMD EPYC 9755).", "relaxations at each charge, in r²SCAN at the searches' cutoff, in our DFT code: 2 s on 4 vCPUs (AMD EPYC 9755).", "the free atom in r²SCAN, in our DFT code (1 atoms): 24 s on 8 vCPUs (AMD EPYC).", "the free atom in r²SCAN+rVV10, in our DFT code (1 atoms): 31 s on 8 vCPUs (AMD EPYC).", "the free atom in PBEsol, in our DFT code (1 atoms): 10 s on 8 vCPUs (AMD EPYC).", "the free atom in HSE06, in our DFT code (1 atoms): 27 s on 8 vCPUs (AMD EPYC).", "the free atom in DD-PBE0, in our DFT code (1 atoms): 50 s on 8 vCPUs (AMD EPYC).", "the guest's own crystal, relaxed in r²SCAN, in our DFT code (1 atoms): 12 s on 8 vCPUs (AMD EPYC).", "the guest's own crystal, relaxed in r²SCAN+rVV10, in our DFT code (1 atoms): 15 s on 8 vCPUs (AMD EPYC).", "the guest's own crystal, relaxed in PBEsol, in our DFT code (1 atoms): 9 s on 8 vCPUs (AMD EPYC)."]}